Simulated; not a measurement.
{"formula": "Mg2VN3", "space_group": "Cmc2_1", "property": "point defect", "of": {"defect": "Mo on V's site"}, "method": {"name": "HSE06 supercell at one k-point, with the atoms held where r²SCAN left them after a search in PBEsol, and corrected for its size", "program": "VASP 6.6.1, with our DFT code for the band gap and the permittivities, and pydefect 0.10.1 for the correction"}, "notes": ["Charges from +1 to −1 were calculated, in a supercell of 72 atoms whose images lie 9.8 Å apart. There, at one mean-value k-point, away from Γ, VASP relaxed ten defect structures with PBEsol, and then, with r²SCAN, the best at each charge that the defect held. A relaxation stops, often at its first step in the second functional, once it is predicted to gain under 4 meV more in the first or 8 meV in the second, and that gain is counted. One that runs out of steps may have up to 50 meV left. The size correction (after Kumagai and Oba) uses a static permittivity of 10.4 to 14.4 by axis.", "VASP then ran HSE06 on four of the defect's structures and on the perfect cell, with the atoms held. Those are the states that were stable in r²SCAN or might become so, with any other spin that lay lowest in PBEsol but that neither of the two could hold, and the hybrid hasn't tested any other charge. The valence-band top is the perfect cell's highest level, moved by r²SCAN's step from its k-point to the true top, and the gap of 3.1 eV is HSE06's by our DFT code.", "Where Mo has a partly filled d or f shell, its levels are less sure, since its structures and spins come from semilocal functionals, and a hybrid too can misplace such a shell.", "Only the nearest neighbours are listed, so longer bonds may be left out.", "The remaining notes are on the crystal's structure and ground state.", "The gap in r²SCAN is typically 20 to 30% too narrow, by our tests."], "caution": "Some of these results are doubtful; see the notes after them.", "structure": {"cell": {"a": 9.849, "b": 5.788, "c": 5.05}, "sites": [["Mg", "8b", 0.1648, 0.1661, 0], ["V", "4a", 0, 0.3361, 0.4943], ["N", "4a", 0, 0.3641, 0.1296], ["N", "8b", 0.1484, 0.1839, 0.5824]], "relaxed_in": "r²SCAN", "starting_structure": "a calculated one from the Materials Project"}, "values": {"host_band_gap_eV": 3.06, "stable_charges": [1, 0], "transition_levels": [{"charges": "+1/0", "above_valence_band_eV": 2.33, "below_conduction_band_eV": 0.72}]}, "ground_state": {"method": "r²SCAN", "program": "our DFT code", "energy_above_hull_meV_per_atom": 0, "magnetic_order": "none"}, "notes_on_the_results": {"notes": ["As the Fermi level rises through the gap, the defect's charge goes from +1 to 0. (+1/0) lies 2.33 eV above the valence-band top and 0.72 eV below the conduction-band bottom. No negative state was found to be stable in the gap (though the crossing (0/−1) lies only 0.23 eV inside the conduction band).", "Counting from the valence-band top, the study from r²SCAN's energies, in the same gap, has (+1/0) at 2.42 eV; (0/−1) unsettled at 3.01 eV. That study's energy at a charge of 0 isn't plain r²SCAN's, whose self-interaction tends to spread a carrier. The trapped electron's energy is taken from its orbital, as calculated in the same structure without that carrier. Not all of that study's levels are settled.", "At a charge of +1, it has 4 N at 1.82 to 1.90 Å, where V had 4 N at 1.76 to 1.86 Å. At a charge of 0, with one unpaired electron and 71% of the atoms' spin on one V, it has 4 N at 1.83 to 1.94 Å, where V had 4 N at 1.76 to 1.86 Å.", "At a charge of 0, HSE06 leaves a force of 1.3 eV/Å, net of any in the perfect cell, on an atom, so that state might gain up to some tenths of an eV by relaxing. With self-interaction taken out, the study in r²SCAN traps an electron 0.63 eV from the conduction-band bottom, at a charge of 0. Methods can differ by half an eV or more on such a carrier, even on one structure.", "HSE06 often makes so wide a gap too narrow, by a few tenths of an eV or, in the widest, by over 2 eV, so levels may lie further from one edge or both than is given, and one just inside the true gap may be missed."], "on_the_method": {"known_error": "Twenty donors' levels were 0.13 eV from measured ones on average, but the eight deeper than 0.1 eV were 0.3 off and the worst 1.2."}}, "run_times": {"this_property": ["Our DFT code, r²SCAN single point (12 atoms, 72 k-points): 5 s on 4 vCPUs (Intel Xeon 6975P-C).", "Our DFT code, HSE06 single point with band energies (12 atoms, 64 k-points, bands at 4 k-points): 47 s on 16 vCPUs (Intel Xeon).", "Our DFT code, r²SCAN single point with band energies (12 atoms, 126 k-points, bands at 4 k-points): 15 s on 4 vCPUs (Intel Xeon).", "Our DFT code, r²SCAN DFPT Γ-point phonons, permittivity and Born charges with their ground state (12 atoms, 96 k-points, further k-points of its own for the field's response): 87 s on 4 vCPUs (Intel Xeon Platinum 8175M).", "pydefect, finite-size charge corrections, 18 runs: 2 to 3 s each on 4 vCPUs (AMD EPYC), summing to 40 s.", "Its runs, timed or not, include those on the perfect crystal, and the semilocal search for the defect's structures."]}}